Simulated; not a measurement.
{"formula": "LaPdAuSn2", "space_group": "P2_1/m", "property": "Bader charges", "method": {"name": "r²SCAN, with Bader's analysis of the density", "program": "our DFT code", "known_error": "In our tests on over 100 crystals, our DFT code's and VASP's mean charges of an element differed by 0.01 e in the median, and by about 0.3 e at most, in perchlorates, where our DFT code's match a calculation with all the electrons."}, "notes": ["Sites are numbered by element in the order of the structure's list, and are given only where an element's atoms differ by 0.05 e or more.", "A Bader charge is not an oxidation state: in a salt it's usually smaller, and in an alloy it also counts how the atoms share the space.", "Our own script averages the atoms' charges, and gives any maximum of the density on a bond between two like atoms of a non-metal or metalloid to those atoms.", "Electrons between the atoms, as in an electride, count as an atom's unless the density has a maximum there.", "The values leave out spin–orbit coupling."], "values": {"mean_charges_e": {"La": 1.62, "Pd": -0.84, "Au": -1.2, "Sn": 0.21}, "charges_of_unlike_sites_e": {"Sn1": 0.17, "Sn2": 0.25}, "mean_basin_volumes_Å3": {"La": 24.0, "Pd": 21.8, "Au": 27.4, "Sn": 22.7}}, "structure": {"cell": {"a": 4.645, "b": 4.607, "c": 11.096, "beta": 91.4}, "sites": [["La", "2e", 0.2416, 0.25, 0.2334], ["Pd", "2e", 0.7878, 0.25, 0.0005], ["Au", "2e", 0.2302, 0.25, 0.6432], ["Sn", "2e", 0.2785, 0.25, 0.8834], ["Sn", "2e", 0.7347, 0.25, 0.5001]], "relaxed_in": "r²SCAN", "starting_structure": "a calculated one from the Open Quantum Materials Database"}, "ground_state": {"method": "r²SCAN", "program": "our DFT code", "energy_above_hull_meV_per_atom": 34, "magnetic_order": "none"}, "notes_on_the_results": {"notes": ["The remaining notes are on the crystal's structure and ground state.", "The crystal lies 34 meV per atom above another structure of this formula, one from OQMD in space group P2_1/m too but with its atoms arranged differently."]}, "run_times": {"this_property": ["Our DFT code, r²SCAN single point with Bader charges (10 atoms, 384 k-points): 35 s on 16 vCPUs (Intel Xeon)."]}}